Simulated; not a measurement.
{"formula": "Be2(BO3)(OH)·H2O", "space_group": "P1", "property": "large polarons", "method": {"name": "r²SCAN+rVV10, by Fröhlich's model and Feynman's solution of it, from the band masses, the Born charges and the vibrations at Γ, with the response to a field in r²SCAN", "program": "dft", "known_error": "In our tests on six simple semiconductors and halides, the electrons' coupling lay within 20% of the value that follows from measurements in five (listed by Devreese, arXiv:cond-mat/0004497) and was half of it in CuCl (whose measured phonon we took from memory), and holes, edges of d or f bands and compounds of Pb, Bi or Po weren't tested."}, "notes": ["Masses are in electron masses, at the polar phonons' energy from each band edge, and α is the Fröhlich coupling. The model leaves out short-range forces, which can trap a carrier whatever its α.", "Here k is in the reciprocal vectors of the cell that is given.", "The remaining notes are on the crystal's structure and ground state.", "The gap in r²SCAN+rVV10 is typically 20 to 30% too narrow, by our tests."], "structure": {"cell": {"a": 4.413, "b": 4.427, "c": 5.241, "alpha": 91.36, "beta": 91.08, "gamma": 119.84}, "sites": [["Be", "1a", 0, 0, 0], ["Be", "1a", 0.3391, 0.678, 0.2064], ["H", "1a", 0.1253, 0.8639, 0.6099], ["H", "1a", 0.2359, 0.4684, 0.583], ["H", "1a", 0.7478, 0.8681, 0.6072], ["B", "1a", 0.6704, 0.3404, 0.0981], ["O", "1a", 0.3456, 0.6987, 0.5123], ["O", "1a", 0.3617, 0.0321, 0.1011], ["O", "1a", 0.6708, 0.6499, 0.101], ["O", "1a", 0.9797, 0.3398, 0.0917], ["O", "1a", 0.9941, 0.9798, 0.6845]], "relaxed_in": "r²SCAN+rVV10", "starting_structure": "a calculated one from the Open Quantum Materials Database"}, "values": {"electron_frohlich_coupling": 1.85, "electron_polaron_binding_meV": 215, "electron_polaron_mass_m_e": 0.77, "hole_frohlich_coupling": 5.36, "hole_polaron_binding_meV": null, "hole_polaron_mass_m_e": null, "mean_longitudinal_polar_phonon_meV": 113}, "ground_state": {"method": "r²SCAN+rVV10", "program": "dft", "energy_above_hull_meV_per_atom": 0, "magnetic_order": "none"}, "notes_on_the_results": {"notes": ["ε∞ is 2.42 and ε₀ is 5.19, and 1/ε∞ − 1/ε₀, as a mean over directions, is 0.214. The longitudinal polar modes that screen most lie between 37 and 328 meV. One mean stands for them only roughly.", "Electrons, at Γ: the conductivity mass is 0.55, and α uses ⟨√m⟩² = 0.55. Summed over the polar modes, α is 1.85, and with a mean phonon of 113 meV the length √(ħ/2mω) is 7.9 Å. The polaron is bound by 215 meV, and its mass is 0.77.", "Holes, at the zone-boundary point k = (0, 0.5, 0): the conductivity mass is 4.3, and α uses ⟨√m⟩² = 4.8. Summed over the polar modes, α is 5.36, and with a mean phonon of 114 meV the length √(ħ/2mω) is 2.6 Å. The polaron is bound by 661 meV, and its mass is 34. With the band's anisotropy, the coupling is taken to add to the polaron's mass as α = 6.22 would in a round band. By direction and band, the masses run from about 2.7 to 12 or more, so one mass stands for them only roughly. The polaron's binding and mass count as no value, and α is rough, since the length is too short for a model that treats the crystal as a continuum. Another valley at a point near k = (−0.01, 0.02, 0.45), 0.06 eV further from the gap, is left out."]}, "run_times": {"this_property": ["r²SCAN+rVV10 finite-difference Γ-point phonons with their ground state (11 atoms, 120 k-points): 58 s on 16 vCPUs (AMD EPYC).", "r²SCAN DFPT permittivity and Born charges with their ground state (11 atoms, 120 k-points, further k-points of its own for the field's response): 8 s on 16 vCPUs (AMD EPYC).", "r²SCAN+rVV10 single point with band energies, 2 runs (11 atoms, 120 k-points, bands at 189 k-points): 7 s each on 16 vCPUs (AMD EPYC).", "r²SCAN+rVV10 single point with band energies, 3 runs (11 atoms, 120 k-points): from 10 s (bands at 29 k-points) to 12 s (bands at 45 k-points) on 4 vCPUs (AMD EPYC), summing to 34 s.", "Together these used 24 vCPU-minutes."]}}